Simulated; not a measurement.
{"material": "amorphous Pr₂Si₂O₇ on GaN", "family": "amorphous insulators on GaN and silicon carbide", "design": {"channel": "GaN", "host": "Si", "guest": "Pr", "share": 0.5, "nitrogen": 0}, "what": "one cell of amorphous Pr₂Si₂O₇", "formula": "Pr18O63Si18", "method": "Quenched from the melt with the learned potential PET-MAD, which also gave the vibrations, and relaxed with its cell in r²SCAN (our DFT code). The gap with vibrations is from one snapshot, so its difference from the gap at rest is noisy. A gap is at Γ. It passes over one filled level for every 20 anions, and up to as many empty ones that are spread over fewer than ten atoms. The optical permittivity is from r²SCAN in VASP.", "check_against_measurements": {"summary": "Barriers for holes were compared with 18 photoemission values from three groups, mostly of simple oxides on GaN. A change of insulator within one group's values was 0.63 eV off, against 1.03 eV for predicting no change, but among the metal oxides alone it was hardly better than predicting no change. Barriers for electrons failed the same check (1.6 eV off, no better than no change), and oxynitrides, the interface's own dipole and the other properties are unchecked.", "properties": {"barrier for holes": {"bar": "missed, with an error in a change of 0.63 eV, where 0.5 was allowed and predicting no change gives 1.03", "least_change_taken_as_resolved": "0.65 eV"}}, "failed": {"barrier for electrons": "an error in a change of 1.63 eV, against a bar of 0.50 and 1.60 for predicting no change"}}, "known_limit": "Against 12 measured cases on GaN and SiC, ten of this method's conduction edges were within about 0.8 eV, as often high as low. MgO's was about 3 eV too low, and that of an oxide of Al and Ti 1.5 eV too high. So a change in the barrier for electrons between insulators was no better than predicting none. Where our DFT code holds a lanthanide's 4f shell in the core, it uses pslibrary's PAW files with an added f projector. That projector was set by agreement with VASP, so a repeat in VASP isn't wholly independent.", "caveats": ["The learned potential treated Pr as La. DFT has Pr with its 4f shell in the core, so the edges leave out any 4f levels.", "By our own rule, a cell is partly crystallised if its cations' strongest Bragg peak is over half a perfect crystal's. Glassy ones have 0.15 to 0.4 of it, and some lie between.", "The hybrid's gaps of these glasses can miss those of real films by about 2 eV either way. Silica's is 9.9 eV against a measured 8.9 (Afanas'ev and Stesmans, 2000), and MgO's barriers on GaN are 2.3 eV for holes and 0.1 for electrons, against a measured 1.2 and 2.8 (Supardan and colleagues, 2019)."], "quench_ps": 13.8, "partly_crystallised": false, "density_g_cm3": 4.649, "optical_permittivity_zz": 3.193, "gap_ev": {"r2scan": 4.697, "hse06": 5.718, "dielectric_dependent_pbe0": 7.056, "dielectric_dependent_pbe0_with_vibrations": 6.758}, "cations": {"Pr": {"anions_around": 7.222, "median_bond_angstrom": 2.492}, "Si": {"anions_around": 4.0, "median_bond_angstrom": 1.629}}, "largest_force_left_ev_angstrom": 0.033, "structure_from_learned_potential": {"lattice_angstrom": [[11.409, 0.0, 0.0], [0.0, 11.409, 0.0], [0.0, 0.0, 11.409]], "sites_fractional": [["Pr", 0.1238, 0.7589, 0.3099], ["O", 0.2641, 0.8689, 0.3906], ["O", 0.8589, 0.248, 0.8396], ["Si", 0.6917, 0.3342, 0.5025], ["Pr", 0.2367, 0.9724, 0.5598], ["Si", 0.9311, 0.9648, 0.2294], ["Si", 0.905, 0.9426, 0.4892], ["Pr", 0.3434, 0.591, 0.5352], ["O", 0.9872, 0.3097, 0.628], ["O", 0.4863, 0.6853, 0.6788], ["O", 0.9403, 0.3212, 0.2718], ["Si", 0.5915, 0.7991, 0.3463], ["O", 0.0752, 0.9868, 0.2407], ["O", 0.7188, 0.3353, 0.3594], ["O", 0.178, 0.5672, 0.9556], ["Si", 0.1149, 0.3602, 0.6477], ["Si", 0.1372, 0.6852, 0.0298], ["O", 0.5983, 0.9358, 0.3792], ["Pr", 0.3584, 0.2811, 0.4565], ["Si", 0.0759, 0.4803, 0.8998], ["O", 0.8795, 0.0381, 0.1237], ["O", 0.0886, 0.782, 0.9388], ["O", 0.3102, 0.2728, 0.8368], ["O", 0.6849, 0.728, 0.8832], ["Si", 0.1645, 0.0952, 0.2088], ["Pr", 0.4035, 0.9883, 0.2945], ["O", 0.4786, 0.6025, 0.8847], ["O", 0.5839, 0.7226, 0.4756], ["Si", 0.6236, 0.5972, 0.9028], ["Pr", 0.6059, 0.0705, 0.551], ["Pr", 0.088, 0.4346, 0.2098], ["O", 0.2399, 0.5751, 0.3085], ["O", 0.1464, 0.4503, 0.5381], ["O", 0.4136, 0.0935, 0.4728], ["Pr", 0.84, 0.4223, 0.7297], ["Pr", 0.8004, 0.6319, 0.4466], ["O", 0.7165, 0.4665, 0.551], ["Pr", 0.452, 0.7389, 0.0809], ["O", 0.1658, 0.8758, 0.7236], ["O", 0.3837, 0.8001, 0.8754], ["Pr", 0.0322, 0.7365, 0.7369], ["O", 0.0515, 0.3844, 0.001], ["O", 0.8672, 0.8522, 0.7989], ["O", 0.4914, 0.9014, 0.6048], ["O", 0.9297, 0.8227, 0.2127], ["Si", 0.2351, 0.1788, 0.7634], ["Si", 0.8126, 0.3752, 0.2584], ["O", 0.1084, 0.2042, 0.137], ["O", 0.7026, 0.7366, 0.2828], ["O", 0.8111, 0.5194, 0.2519], ["O", 0.1185, 0.1336, 0.8315], ["O", 0.296, 0.3776, 0.2053], ["Si", 0.3502, 0.5007, 0.2597], ["O", 0.6654, 0.4924, 0.8207], ["O", 0.7679, 0.2446, 0.5825], ["Si", 0.3954, 0.6851, 0.7951], ["Pr", 0.492, 0.3577, 0.7705], ["O", 0.4892, 0.1661, 0.1491], ["O", 0.4691, 0.7742, 0.2804], ["O", 0.0404, 0.6327, 0.1243], ["O", 0.4623, 0.0562, 0.9344], ["O", 0.8023, 0.9934, 0.5747], ["O", 0.6496, 0.9488, 0.8119], ["O", 0.479, 0.3487, 0.9754], ["O", 0.0056, 0.5676, 0.3802], ["O", 0.6452, 0.5816, 0.0419], ["Si", 0.0597, 0.5666, 0.5104], ["O", 0.2817, 0.6329, 0.7362], ["Pr", 0.9206, 0.1226, 0.6921], ["Pr", 0.308, 0.2445, 0.0378], ["O", 0.1449, 0.678, 0.5272], ["Pr", 0.2335, 0.9397, 0.8969], ["O", 0.4306, 0.5536, 0.1574], ["Pr", 0.5675, 0.3918, 0.1347], ["O", 0.5329, 0.9377, 0.1191], ["O", 0.1231, 0.4228, 0.7749], ["O", 0.0258, 0.0009, 0.5419], ["Si", 0.7306, 0.8318, 0.7906], ["O", 0.5598, 0.2825, 0.515], ["O", 0.7618, 0.3293, 0.1324], ["Si", 0.5894, 0.0696, 0.8596], ["O", 0.382, 0.4192, 0.6155], ["O", 0.6574, 0.1036, 0.9851], ["O", 0.9161, 0.8003, 0.4858], ["O", 0.2361, 0.136, 0.324], ["O", 0.2625, 0.0416, 0.1146], ["O", 0.4302, 0.4635, 0.3706], ["O", 0.9524, 0.5695, 0.6037], ["Pr", 0.9102, 0.2138, 0.0326], ["O", 0.5814, 0.162, 0.7562], ["O", 0.2425, 0.7459, 0.1048], ["Pr", 0.8288, 0.6796, 0.1192], ["O", 0.6932, 0.7802, 0.6615], ["O", 0.2032, 0.2457, 0.6355], ["Si", 0.5392, 0.0656, 0.0629], ["O", 0.9606, 0.5555, 0.8629], ["O", 0.8773, 0.9944, 0.3578], ["Si", 0.5616, 0.7831, 0.6056], ["O", 0.3124, 0.0664, 0.7318]]}, "structure_after_r2scan": {"lattice_angstrom": [[11.878, 0.328, 0.371], [0.328, 11.181, 0.01], [0.371, 0.01, 10.911]], "sites_fractional": [["Pr", 0.1188, 0.7443, 0.3168], ["O", 0.2566, 0.8512, 0.4181], ["O", 0.8688, 0.2556, 0.8487], ["Si", 0.694, 0.3592, 0.4963], ["Pr", 0.1682, 0.9969, 0.5446], ["Si", 0.9397, 0.9437, 0.2009], ["Si", 0.8874, 0.9497, 0.4603], ["Pr", 0.3479, 0.6717, 0.5204], ["O", 0.9772, 0.2925, 0.6279], ["O", 0.4912, 0.7258, 0.6788], ["O", 0.8982, 0.2971, 0.2532], ["Si", 0.6032, 0.808, 0.345], ["O", 0.0727, 0.9575, 0.2412], ["O", 0.6909, 0.3783, 0.345], ["O", 0.1749, 0.5564, 0.9327], ["Si", 0.1003, 0.3293, 0.6498], ["Si", 0.1466, 0.6659, 0.0364], ["O", 0.5905, 0.9501, 0.3667], ["Pr", 0.3621, 0.3232, 0.4885], ["Si", 0.0755, 0.4617, 0.9137], ["O", 0.9185, 0.0121, 0.0765], ["O", 0.0929, 0.7745, 0.9565], ["O", 0.3983, 0.2304, 0.6962], ["O", 0.6411, 0.7397, 0.9082], ["Si", 0.1544, 0.0718, 0.2193], ["Pr", 0.3974, 0.9936, 0.3077], ["O", 0.465, 0.6091, 0.8741], ["O", 0.6221, 0.7481, 0.4862], ["Si", 0.6007, 0.6008, 0.9116], ["Pr", 0.601, 0.0982, 0.5327], ["Pr", 0.0555, 0.4089, 0.2393], ["O", 0.2692, 0.5815, 0.345], ["O", 0.1397, 0.4232, 0.5391], ["O", 0.4285, 0.1332, 0.4461], ["Pr", 0.8476, 0.4376, 0.7495], ["Pr", 0.8159, 0.6462, 0.4325], ["O", 0.7488, 0.4767, 0.5508], ["Pr", 0.441, 0.7302, 0.1019], ["O", 0.0824, 0.9255, 0.738], ["O", 0.3889, 0.8236, 0.9081], ["Pr", 0.0472, 0.7325, 0.7572], ["O", 0.0735, 0.3623, 0.0197], ["O", 0.8578, 0.7625, 0.8658], ["O", 0.5541, 0.9382, 0.6481], ["O", 0.9396, 0.7994, 0.196], ["Si", 0.2921, 0.1543, 0.7316], ["Si", 0.7919, 0.3902, 0.2384], ["O", 0.0925, 0.1889, 0.1634], ["O", 0.7106, 0.7425, 0.2688], ["O", 0.8427, 0.5234, 0.2417], ["O", 0.232, 0.1595, 0.8687], ["O", 0.2503, 0.3762, 0.2268], ["Si", 0.3346, 0.4838, 0.2528], ["O", 0.6622, 0.501, 0.8229], ["O", 0.7653, 0.238, 0.5315], ["Si", 0.4, 0.7249, 0.801], ["Pr", 0.4925, 0.3965, 0.755], ["O", 0.4576, 0.1618, 0.1422], ["O", 0.4786, 0.7646, 0.3128], ["O", 0.058, 0.6038, 0.1354], ["O", 0.4954, 0.0507, 0.9086], ["O", 0.7773, 0.9761, 0.5517], ["O", 0.7155, 0.9525, 0.8365], ["O", 0.4422, 0.3375, 0.9543], ["O", 0.0178, 0.5641, 0.3951], ["O", 0.6041, 0.5742, 0.0552], ["Si", 0.0678, 0.5551, 0.5296], ["O", 0.2803, 0.7242, 0.741], ["Pr", 0.861, 0.1265, 0.6772], ["Pr", 0.2862, 0.2451, 0.0462], ["O", 0.1443, 0.6667, 0.55], ["Pr", 0.2177, 0.9389, 0.8936], ["O", 0.3907, 0.5314, 0.1267], ["Pr", 0.546, 0.3714, 0.1192], ["O", 0.5122, 0.9326, 0.1206], ["O", 0.1084, 0.3988, 0.7791], ["O", 0.9809, 0.0337, 0.5134], ["Si", 0.7375, 0.8087, 0.8235], ["O", 0.5657, 0.3326, 0.5452], ["O", 0.7465, 0.3576, 0.1069], ["Si", 0.6286, 0.0719, 0.8625], ["O", 0.3791, 0.4899, 0.6146], ["O", 0.6533, 0.1089, 0.0087], ["O", 0.9362, 0.8092, 0.4579], ["O", 0.2099, 0.0986, 0.3469], ["O", 0.2552, 0.0293, 0.1146], ["O", 0.4418, 0.4148, 0.3151], ["O", 0.9625, 0.5706, 0.631], ["Pr", 0.9097, 0.2123, 0.0454], ["O", 0.6529, 0.1624, 0.7529], ["O", 0.2388, 0.7262, 0.1161], ["Pr", 0.8545, 0.6718, 0.0811], ["O", 0.7155, 0.7618, 0.6854], ["O", 0.1955, 0.2168, 0.6345], ["Si", 0.526, 0.0598, 0.0563], ["O", 0.9536, 0.5348, 0.9061], ["O", 0.8609, 0.9919, 0.3199], ["Si", 0.5965, 0.8051, 0.6246], ["O", 0.2991, 0.0149, 0.6971]]}, "run_times": ["r²SCAN and HSE06 on the channel's crystal in our DFT code (4 atoms): 11 s on 16 vCPUs (Intel Xeon).", "melt, quench and vibrations of the glass with PET-MAD, 6 runs (99 atoms): 2,233 to 3,428 s each on 4 vCPUs (AMD EPYC).", "r²SCAN relaxation of the glass in our DFT code, 6 runs (99 atoms): 174 to 683 s each on 16 vCPUs (AMD EPYC, Intel Xeon).", "levels of the glass in our DFT code, once with HSE06 and twice with dielectric-dependent PBE0, 6 runs (99 atoms): 172 to 386 s each on 16 vCPUs (AMD EPYC, Intel Xeon).", "melt and quench of the insulator on the channel with PET-MAD, 10 runs (287 atoms): 838 to 1,955 s each on 16 vCPUs (AMD EPYC, Intel Xeon).", "r²SCAN relaxation of the stack in our DFT code, 10 runs (377 atoms): 480 to 1,326 s each on 16 vCPUs (AMD EPYC, Intel Xeon)."]}